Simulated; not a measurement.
{"property": "adsorption energy", "adsorbate": "AlCl3", "adsorbate_name": "aluminium trichloride", "adsorbate_formula": "AlCl3", "surface": "bare β-Mo₂N(001)", "series": ["Adsorption of the methylaluminium chlorides on bare β-Mo₂N(001), changing the number of Cl", "Adsorption of compounds of Al on bare β-Mo₂N(001), changing the ligands", "Adsorption of AlCl3 on the bare (100) faces of cubic nitrides and carbides, changing the compound"], "definition": "The energy of the slab with one adsorbate, less those of the relaxed clean slab and the free adsorbate, so that a negative one means binding. It has no zero-point, thermal or spin–orbit term.", "method": "Plane-wave PAW DFT, with a dipole correction and Gaussian smearing of 0.2 eV, extrapolated to none. r²SCAN+rVV10 relaxed the slabs at a cutoff of 570 eV with a shifted 2×2 mesh, and their energies are single points with a Γ-centred 3×3 mesh. rev-vdW-DF2 and vdW-DF2 each relaxed the lowest structure and its references again, with no search of its own (so a looser form may be lower in it) and with the slab scaled to its own lattice, at 510 eV (570 for vdW-DF2). The free adsorbate is in a box, at Γ with 0.01 eV of smearing. The DFT code's cutoffs are the middle of a smooth edge, and its single points have its search for lower electronic states. The slab's runs have no spin, though r²SCAN+rVV10 would lower the clean one's free energy at this smearing by 0.04 eV by making it magnetic, which is probably an artefact.", "slab": "The slab was cut from the bulk crystal, with 4 atomic layers. The lowest 2 are held at the bulk's places. The best arrangements from annealing with the learned potential PET-MAD-S were at most 0.01 eV lower in DFT. Its cell has 64 Mo and 32 N, and one adsorbate on one side, which is 0.69 per nm².", "search": "The learned potential PET-MAD with D3 and another learned potential proposed poses from 208 starts and 48 further moves. DFT took a few steps in 10 trials, and went on to relax 3. The search was for the whole molecule, and didn't look for its reactions, whose products may lie much lower. Starts were put in contact, so a barrier may lie between the gas and a structure here.", "known_errors": "Against 5 measured energies of small molecules on RuO₂, IrO₂ and TiN, r²SCAN+rVV10 failed our check. It missed them by 0.47 eV on average (41% of their mean), mostly binding too strongly. The other methods' errors in the energies were 31% in rev-vdW-DF2, 17% in vdW-DF2 and 36% in RPBE. None of those adsorbates had Al or Cl. Against the RPA on its own structures, on Cu, Ru, Mo and TiN, r²SCAN+rVV10 bound molecules more strongly by 0.42 eV on average (44%, in 38 cases), and atoms and radicals by 0.45 eV (12%, in 17). rev-vdW-DF2 did so by 21% and 13%. In 70 random cases, two searches that were at least as thorough as this one differed by over 0.05 eV in five (by up to 1.2 eV, or about 50%), and in a sixth only one of them found a minimum with the molecule whole. So a lower structure is missed in a few per cent or more. In 25 cases, 1.3 to 2 times the area moved the energy by 0.02 eV on average (1%), and 0.19 at most. On ten metallic faces two more held layers moved CO's and O's energies by 0.06 eV on average (2%), and by 0.13 at most.", "notes": ["The energies count from a single molecule, but its vapour can be largely dimers or larger clusters, from which it would bind less strongly.", "The energies here count from a higher, metastable form."], "adsorption_energy_eV": {"r²SCAN+rVV10": -3.32, "rev-vdW-DF2": -2.97, "vdW-DF2": -2.12}, "agreement": "The 3 functionals agree on the sign. They span 1.20 eV, or 36% of r²SCAN+rVV10's value.", "the_same_from_half_of_Al2Cl6_eV": {"r²SCAN+rVV10": -2.6, "rev-vdW-DF2": -2.34, "vdW-DF2": -1.63}, "log10_of_the_desorption_rate_per_s": {"about": "Only an estimate, which takes the binding energy for the barrier. Its prefactor of 1e16 per second is assumed, and could be off by two or three powers of ten. Each 0.1 eV of error in the energy is about another, and r²SCAN+rVV10 mostly binds too strongly, so the true rate is probably higher, and may lie outside the range. A reaction may come first.", "150 °C": {"r²SCAN+rVV10": -24, "range_over_the_functionals": [-24, -9]}, "300 °C": {"r²SCAN+rVV10": -13, "range_over_the_functionals": [-13, -3]}}, "in_r²SCAN+rVV10": {"geometry": {"about": "A bond here is a distance within 0.4 Å of the sum of two covalent radii, or 0.3 Å with H.", "binding": "Its Al is bonded to 4 Mo of the surface; 3 of its Cl are each bonded to 1 Mo of the surface.", "bonds_to_the_surface": {"adsorbate Al (which had bonds to 3 Cl) to surface Mo (which had 2 N among its neighbours)": {"ang": [2.67, 3.06], "bond_index_ICOBI": [0.26, 0.18]}, "adsorbate Cl (which had bonds to 1 Al) to surface Mo (which had 2 N among its neighbours)": {"ang": [2.54], "bond_index_ICOBI": [0.34]}, "adsorbate Al (which had bonds to 3 Cl) to surface Mo (which had 3 N among its neighbours)": {"ang": [2.73, 2.73], "bond_index_ICOBI": [0.25, 0.25]}, "adsorbate Cl (which had bonds to 1 Al) to surface Mo (which had 3 N among its neighbours)": {"ang": [2.67, 2.67], "bond_index_ICOBI": [0.29, 0.29]}}, "height_of_its_lowest_Al_over_the_outermost_Mo_and_N_ang": 1.68, "its_most_changed_bonds_free_and_adsorbed_ang": {"Al–Cl": [[2.066, 2.286], [2.066, 2.212], [2.066, 2.212]]}, "angles_free_and_adsorbed_deg": {"at its bonded Al": [[120.0, 120.0, 120.0], [96.6, 96.6, 123.3]]}, "largest_move_in_the_slab_but_for_H_ang": {"N": 0.14}, "shortest_distance_to_its_periodic_images_ang": 8.73}, "parts_of_the_energy_eV": {"straining_the_slab": 0.4, "straining_the_adsorbate": 1.86, "joining_the_two_in_those_shapes": -5.58}, "rVV10's_term_within_the_whole_eV": -0.55, "bader_charges_e": {"net_on_the_adsorbate's_atoms": -0.42, "at_its_closest_bonds_before_and_after": {"adsorbate Cl (which had bonds to 1 Al)": [-0.81, -0.76], "surface Mo (which had 3 N among its neighbours)": [0.94, 0.86], "adsorbate Al (which had bonds to 3 Cl)": [2.44, 1.93], "surface Mo (which had 2 N among its neighbours)": [0.62, 0.6]}}, "dipole_of_the_free_adsorbate_debye": 0.0, "work_function_clean_and_covered_eV": [3.79, 4.18], "d_band_centre_of_the_clean_site_from_the_fermi_level_eV": {"Mo": -0.34}, "vibrations": {"about": "Harmonic and unscaled. The slab is fixed but for atoms bonded to the adsorbate (unless 6.5 or more times as heavy as their partner), so some modes are partly the slab's. The zero-point change is with all of it fixed. The adsorbed list has only modes with over 12% of their kinetic energy on the adsorbate. Modes against the surface are rough, and those under 100 cm⁻¹ aren't listed.", "free_per_cm": [626, 624, 385, 200, 146, 145], "adsorbed_per_cm": [467, 379, 327, 233, 217, 191, 171, 167, 164, 157, 153, 145, 138, 106], "change_of_zero_point_energy_on_adsorption_eV": 0.02}, "other_relaxed_structures": [{"binding": "Its Al is bonded to 4 Mo of the surface; 3 of its Cl are each bonded to 1 Mo of the surface.", "closest_bonds": ["adsorbate Al (which had bonds to 3 Cl) to surface Mo (which had 3 N among its neighbours), 2.62 Å", "adsorbate Cl (which had bonds to 1 Al) to surface Mo (which had 3 N among its neighbours), 2.52 Å"], "energy_from_the_same_zero_eV": -3.25}, {"binding": "Its Al is bonded to 1 N of the surface; 3 of its Cl are each bonded to 1 Mo of the surface.", "closest_bonds": ["adsorbate Al (which had bonds to 3 Cl) to surface N (which had bonds to 5 Mo), 1.85 Å", "adsorbate Cl (which had bonds to 1 Al) to surface Mo (which had 2 N among its neighbours), 2.65 Å"], "energy_from_the_same_zero_eV": -2.95}], "structure": {"about": "In Å, from the slab's nearest atom, with z along the outward normal.", "cell_ang": [[12.014, 0.0, 0.0], [0.0, 12.014, 0.0], [0.0, 0.0, 27.0]], "adsorbate": ["Al -1.34 -1.34 1.87", "Cl -3.10 -0.35 2.77", "Cl 0.21 0.20 2.52", "Cl -0.35 -3.10 2.77"], "nearest_atoms_of_the_slab": ["Mo 0.00 0.00 0.00", "Mo -3.05 -0.12 0.12", "Mo -0.12 -3.05 0.12", "Mo -3.04 -3.04 -0.02", "N -1.58 -4.61 0.28", "N -4.61 -1.58 0.28", "N 1.53 -1.56 0.23", "N -1.56 1.53 0.23", "Mo -1.55 -1.55 -1.71", "Mo 3.02 0.00 0.04", "Mo 0.00 3.03 0.04"]}}, "as_the_other_functionals_relaxed_it": {"rev-vdW-DF2": {"lattice_longer_by_percent": 0.3, "bond_from_its_Al_to_Mo_ang": 2.68}, "vdW-DF2": {"lattice_longer_by_percent": 2.9, "binding": "Its Al is bonded to 3 Mo of the surface; 3 of its Cl are each bonded to 1 Mo of the surface.", "bond_from_its_Al_to_Mo_ang": 2.74}}, "orbital_levels_from_the_vacuum_eV": {"about": "An empty level within 1.2 eV of the vacuum is left out.", "r²SCAN+rVV10": {"free_adsorbate": {"highest_filled": -8.32, "lowest_empty": -1.8}}}, "runs_below": "They are those on the slab with its adsorbate, and any that ran out of memory. The references' had like inputs, and are left out with their warnings. The first steps were stopped after six on purpose, which the DFT code can call a failure.", "run_times": ["relaxations with a learned potential, and not DFT (100 atoms): 13 s on one shared H100.", "search for poses with the learned potential PET-MAD-S 1.6.0 and D3 (100 atoms): 1,000 s on 16 vCPUs (AMD EPYC).", "r²SCAN+rVV10 first steps from several poses in the DFT code, 3 runs (100 atoms): 744 to 1,334 s each on 8 vCPUs (AMD EPYC, Intel Xeon).", "run in the DFT code that needed more memory: 911 s on 8 vCPUs (AMD EPYC).", "r²SCAN+rVV10 forces at displaced structures, for vibrations, in the DFT code (100 atoms): 3,623 s on 16 vCPUs (AMD EPYC).", "r²SCAN+rVV10 single point, 3 runs (100 atoms): 334 to 649 s each on 16 vCPUs (AMD EPYC).", "rev-vdW-DF2 relaxation (100 atoms): 139 s on 8 vCPUs (AMD EPYC).", "rev-vdW-DF2 single point (100 atoms): 124 s on 16 vCPUs (AMD EPYC).", "vdW-DF2 relaxation (100 atoms): 234 s on 8 vCPUs (AMD EPYC).", "vdW-DF2 single point (100 atoms): 135 s on 16 vCPUs (AMD EPYC)."]}